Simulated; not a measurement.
{"formula": "Y3Pt4Ga2", "space_group": "C2/m", "property": "electric field gradients and quadrupole couplings", "method": {"name": "r²SCAN", "program": "dft", "known_error": "These runs use's own PAW data, which differ from the ground state's."}, "notes": ["The gradients are for atoms at rest. Vzz is the tensor's principal value of largest size. A coupling is the size of eQVzz/h, for the isotope's tabulated quadrupole moment Q (Stone, IAEA, INDC(NDS)-0833, 2021). A site's number counts its element's sites in the structure's order.", "Spin–orbit coupling is left out, which can move the gradients at and beside Pt. In our tests it moved some heavy elements' by next to nothing, and Bi's in Bi₂Se₃ by over half."], "caution": "Some of these results are doubtful; see the notes after them.", "structure": {"cell": {"a": 10.015, "b": 4.246, "c": 8.666, "beta": 97.33}, "sites": [["Y", "2a", 0, 0, 0], ["Y", "4i", 0.3804, 0, 0.6161], ["Pt", "4i", 0.0901, 0, 0.632], ["Pt", "4i", 0.2883, 0, 0.9097], ["Ga", "4i", 0.319, 0, 0.213]], "relaxed_in": "r²SCAN", "starting_structure": "a calculated one from the Alexandria database"}, "values": {"sites": {"Y1": {"Vzz_1e21_V_per_m2": 9.03, "asymmetry": 0.63}, "Y2": {"Vzz_1e21_V_per_m2": -5.99, "asymmetry": 0.32}, "Pt1": {"Vzz_1e21_V_per_m2": 36.8, "asymmetry": 0.6, "Vzz_axis": "at 88° to its shortest bond (to Ga)"}, "Pt2": {"Vzz_1e21_V_per_m2": 17.9, "asymmetry": 0.22, "Vzz_axis": "at 78° to its shortest bond (to Ga)"}, "Ga": {"Vzz_1e21_V_per_m2": 10.5, "asymmetry": 0.14, "isotope": "69Ga", "quadrupole_coupling_size_MHz": 43.3, "highest_NQR_line_MHz": 21.7}}}, "ground_state": {"method": "r²SCAN", "program": "dft", "energy_above_hull_meV_per_atom": 77, "magnetic_order": "none"}, "notes_on_the_results": {"notes": ["By Löwdin's projections in the DFT code, Pt1's d orbitals hold 9.03 electrons, and dxy + dx²−y² − (dxz + dyz)/2 − dz² is −0.04, with z along the axis of Vzz; Pt2's d orbitals hold 9.01 electrons, and dxy + dx²−y² − (dxz + dyz)/2 − dz² is −0.08, with z along the axis of Vzz. These counts move charge from anions to cations, so they compare only between sites with like neighbours, and to about 0.03 electron. A positive imbalance makes Vzz more positive, but uneven p orbitals, which aren't counted, often outweigh it.", "The gradient at Pt1 and Pt2 is what is left of large parts that cancel.", "At Y1, Y2 and Ga, a coarser mesh of k-points may change the gradient by up to a quarter, or by 0.04 × 10²¹ V/m² where it is small.", "We haven't compared a gradient at Pt1 and Pt2 with measurement, so the known error doesn't cover it.", "The remaining notes are on the crystal's structure and ground state.", "Another structure of this formula, one from Alexandria in space group C2/m too but with its atoms arranged differently, lies 50 meV per atom below the crystal."]}, "run_times": {"this_property": ["r²SCAN single point with electric field gradients (9 atoms, 2,240 k-points): 62 s on 16 vCPUs (Intel Xeon).", "r²SCAN single point with electric field gradients on a coarser k-mesh as a check (9 atoms, 1,080 k-points): 1.8 min on 4 vCPUs (Intel Xeon).", "r²SCAN single point (9 atoms, 480 k-points): 22 s on 16 vCPUs (Intel Xeon).", "Together these used 30 vCPU-minutes."]}}